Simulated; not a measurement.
{"formula": "Bi2Ge3Se6", "space_group": "R3m", "property": "Raman spectrum", "method": {"name": "harmonic modes at Γ, from force constants by displacements in r²SCAN+rVV10", "program": "The DFT code, with our own scripts for the modes and their symmetries", "known_error": "In our tests on 8 metals, half of 23 measured Raman lines were met within 2.1%, but three were 13 to 15% off."}, "notes": ["Only a few kinds of bond are examined in naming a mode's motion, so it may also stretch others.", "The lines' areas aren't calculated.", "The k-points can move a metal's low modes far: in our tests a denser mesh raised one by half in one metal, and made a large imaginary one real in another.", "The vibrations are calculated without spin–orbit coupling, which can shift them with such heavy atoms."], "caution": "Some of these results are doubtful; see the notes after them.", "structure": {"cell": {"a": 3.968, "c": 62.151}, "sites": [["Bi", "3a", 0, 0, 0], ["Bi", "3a", 0, 0, 0.2685], ["Ge", "3a", 0, 0, 0.4526], ["Ge", "3a", 0, 0, 0.5388], ["Ge", "3a", 0, 0, 0.7291], ["Se", "3a", 0, 0, 0.0832], ["Se", "3a", 0, 0, 0.1852], ["Se", "3a", 0, 0, 0.3606], ["Se", "3a", 0, 0, 0.6346], ["Se", "3a", 0, 0, 0.8063], ["Se", "3a", 0, 0, 0.9083]], "relaxed_in": "r²SCAN+rVV10", "starting_structure": "a calculated one from the Alexandria database"}, "values": {"lines_allowed_by_symmetry": 20, "strongest_line_cm-1": null, "strongest_line_percent_of_area": null, "strongest_line_efficiency_1e-9_per_cm_per_sr": null, "total_efficiency_1e-9_per_cm_per_sr": null, "lines": [{"frequency_cm-1": 26, "symmetry": "E", "kinetic_energy_and_motion": "Se 40%, Ge 34%, Bi 26%"}, {"frequency_cm-1": 33, "symmetry": "E", "kinetic_energy_and_motion": "Se 41%, Ge 34%, Bi 25%"}, {"frequency_cm-1": 34, "symmetry": "A1", "kinetic_energy_and_motion": "Se 48%, Ge 29%, Bi 23%"}, {"frequency_cm-1": 42, "symmetry": "E", "kinetic_energy_and_motion": "Bi 55%, Se 28%, Ge 17%"}, {"frequency_cm-1": 46, "symmetry": "A1", "kinetic_energy_and_motion": "Se 53%, Ge 43%"}, {"frequency_cm-1": 52, "symmetry": "E", "kinetic_energy_and_motion": "Ge 50%, Se 42%"}, {"frequency_cm-1": 67, "symmetry": "A1", "kinetic_energy_and_motion": "Se 54%, Ge 36%"}, {"frequency_cm-1": 74, "symmetry": "A1", "kinetic_energy_and_motion": "Bi 49%, Se 43%"}, {"frequency_cm-1": 98, "symmetry": "E", "kinetic_energy_and_motion": "Se 76%, Bi 22%"}, {"frequency_cm-1": 117, "symmetry": "E", "kinetic_energy_and_motion": "Se 77%, Bi 18%"}, {"frequency_cm-1": 127, "symmetry": "E", "kinetic_energy_and_motion": "Se 91%"}, {"frequency_cm-1": 143, "symmetry": "A1", "kinetic_energy_and_motion": "Se 95%"}, {"frequency_cm-1": 150, "symmetry": "E", "kinetic_energy_and_motion": "Se 54%, Ge 45%; stretches Ge–Se"}, {"frequency_cm-1": 162, "symmetry": "E", "kinetic_energy_and_motion": "Se 53%, Ge 47%; stretches Ge–Se"}, {"frequency_cm-1": 165, "symmetry": "E", "kinetic_energy_and_motion": "Se 56%, Ge 44%; stretches Ge–Se"}, {"frequency_cm-1": 173, "symmetry": "A1", "kinetic_energy_and_motion": "Se 63%, Bi 35%"}, {"frequency_cm-1": 179, "symmetry": "A1", "kinetic_energy_and_motion": "Se 66%, Bi 33%"}, {"frequency_cm-1": 210, "symmetry": "A1", "kinetic_energy_and_motion": "Ge 52%, Se 46%; stretches Ge–Se"}, {"frequency_cm-1": 223, "symmetry": "A1", "kinetic_energy_and_motion": "Ge 55%, Se 44%; stretches Ge–Se"}, {"frequency_cm-1": 227, "symmetry": "A1", "kinetic_energy_and_motion": "Ge 55%, Se 45%; stretches Ge–Se"}], "optical_modes_by_where_symmetry_allows_them": {"Raman and infrared": "10A1 + 10E"}}, "ground_state": {"method": "r²SCAN+rVV10", "program": "dft", "energy_above_hull_meV_per_atom": 78, "magnetic_order": "none"}, "notes_on_the_results": {"notes": ["In r²SCAN+rVV10 the crystal has no gap, so any laser would be in resonance.", "A separate calculation of its harmonic spectrum, by frozen waves, found no imaginary mode at its own wavevectors."]}, "run_times": {"this_property": ["r²SCAN+rVV10 finite-difference Γ-point phonons with their ground state (11 atoms, 361 k-points): 24 min on 16 vCPUs (Intel Xeon)."]}}